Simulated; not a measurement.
{"material": "amorphous Al₇₉P₂₁ oxide", "family": "silicate glasses and oxynitrides", "design": {"base": "Al", "second": "P", "second_percent": 21, "third": null, "third_percent": 0, "fourth": null, "fourth_percent": 0, "nitrogen": 0}, "nominal_atomic_percent": {"Al": 29.15, "O": 63.1, "P": 7.75}, "method": "One cell of this glass, which learned potentials quenched from the melt and DFT then relaxed. One cell's values scatter about the glass's. Springs kept the hot anions from pairing. So fast a quench leaves more disorder than a real glass has, and the composition may really crystallise or unmix. VASP then calculated the cells in r²SCAN+rVV10 at one k-point, without spin. A cell counts as relaxed if no force is over 0.15 eV/Å. A learned potential proposes how the ions follow a strain or a field, and directions in which it slides are pinned. That can leave one cell's modulus a fifth too high. The moduli are Voigt's averages, an upper bound. Neighbours are counted within 1.32 times the cation's usual distance to its three nearest anions, and their means are over the cations. The mean bond length averages each kind of bond's median. The formation energy is from the elements' crystals and molecules, whose runs had their own cutoff and k-meshes, with no correction. The electrons' responses are plain r²SCAN's. The spectrum is of independent electrons on a finer mesh, with the empty bands raised by HSE06's shift. Tauc's line is fitted where α is 30,000 to 200,000 per cm, and no gap is given where it ends well below the cells' lowest transitions. The index is at 633 nm, from ε∞ in a finite field, with that spectrum's dispersion.", "check_against_measurements": {"summary": "Against measurements on dense films and bulk glasses of oxides and oxynitrides, this method's mean error, and its root-mean-square error in a change, were: density 1% low and 5% (45 cases); Young's modulus 18% low and 21% (29 cases); index 1% high and 3% (34 cases); dielectric constant κ 3% low and 37% (76 cases); Tauc gap 13% low and 23% (31 cases, and 1 with no value). Over amorphous materials of all sorts, they were 1% high and 2% for 50 bond lengths, and 1% high and 13% for 53 coordination numbers. No formation energy or thermal conductivity was compared.", "properties": {"density": {"bar": "met", "least_change_taken_as_resolved": "12%"}, "Young's modulus": {"bar": "missed, with an error in a change of 21% (23% among films), against a bar of 11% and 64% for predicting no change", "least_change_taken_as_resolved": "26%"}, "refractive index": {"bar": "missed, with an error in a change of 4.1% among films, against a bar of 3.5% and 19% for predicting no change", "least_change_taken_as_resolved": "7%"}, "dielectric constant κ": {"bar": "missed, with an error in a change of 37% (45% among films), against a bar of 15% and 90% for predicting no change", "least_change_taken_as_resolved": "45%"}, "Tauc gap": {"bar": "missed, with an error in a change of 23%, against a bar of 9% and 39% for predicting no change", "least_change_taken_as_resolved": "26%"}, "mean bond length": {"bar": "missed, with an error in a change of 2.7% among films, against a bar of 2% and 22% for predicting no change", "least_change_taken_as_resolved": "4%"}, "mean coordination number": {"bar": "missed, with an error in a change of 13% (15% among films), against a bar of 10% and 69% for predicting no change", "least_change_taken_as_resolved": "17%"}}}, "atoms_in_the_cell": {"Al": 30, "O": 65, "P": 8}, "density_g_per_cm3": 2.868, "youngs_modulus_gpa": 108.573, "mean_coordination": 4.421, "mean_bond_length_angstrom": 1.748, "formation_energy_ev_per_atom": -3.002, "static_dielectric_constant": 6.448, "refractive_index": 1.602, "tauc_gap_ev": 6.114, "bulk_modulus_gpa": 89.408, "shear_modulus_gpa": 41.836, "electronic_dielectric_constant": 2.532, "hse06_gap_between_levels_at_gamma_ev": 5.447, "failures": [], "structure_from_the_learned_potential": {"cubic_cell_side_angstrom": 10.668, "positions_angstrom": {"Al": [[3.249, 10.004, 4.508], [5.874, 3.436, 5.842], [9.719, 10.655, 1.978], [2.297, 3.874, 5.15], [1.028, 2.382, 7.951], [6.036, 8.352, 8.92], [6.164, 2.848, 3.16], [4.589, 5.791, 7.436], [7.918, 10.166, 7.21], [10.568, 7.989, 3.505], [3.461, 1.902, 7.119], [3.156, 8.549, 7.189], [2.628, 6.993, 4.892], [2.866, 1.576, 10.376], [6.773, 1.793, 7.828], [5.362, 0.462, 5.559], [10.482, 5.123, 3.975], [8.945, 3.674, 6.526], [4.159, 4.18, 0.801], [2.569, 8.16, 2.024], [7.367, 5.853, 7.763], [3.507, 9.276, 9.827], [8.043, 6.714, 2.415], [5.418, 1.183, 0.202], [4.883, 5.072, 3.912], [1.168, 8.121, 9.751], [5.232, 8.294, 3.62], [9.89, 4.288, 9.419], [10.426, 1.877, 0.04], [7.906, 0.274, 9.81]], "O": [[9.76, 6.495, 3.068], [4.275, 2.548, 0.239], [9.651, 4.598, 5.323], [8.475, 7.595, 0.892], [0.709, 0.572, 7.47], [5.085, 8.05, 10.552], [1.04, 4.468, 8.719], [6.553, 1.605, 9.625], [9.327, 3.337, 0.45], [1.614, 7.548, 3.384], [10.189, 2.378, 6.537], [9.697, 8.09, 5.06], [6.243, 9.399, 2.691], [7.521, 8.823, 6.103], [3.357, 6.823, 6.676], [9.27, 10.631, 6.066], [6.017, 6.981, 2.052], [7.968, 5.106, 1.681], [10.044, 3.971, 2.684], [5.223, 5.494, 0.155], [2.464, 8.762, 5.542], [8.712, 4.556, 8.106], [3.991, 0.154, 10.483], [9.904, 5.795, 10.377], [2.336, 0.468, 3.394], [6.791, 10.404, 0.536], [4.506, 9.08, 8.307], [1.585, 2.819, 3.896], [3.587, 0.601, 5.917], [10.48, 9.208, 2.339], [1.554, 5.425, 4.701], [4.012, 4.202, 5.198], [10.4, 2.576, 9.13], [5.009, 9.524, 4.927], [5.841, 6.838, 8.145], [8.179, 6.517, 6.336], [7.446, 7.41, 4.048], [2.104, 2.954, 6.604], [0.62, 0.734, 5.012], [7.455, 2.813, 6.51], [6.398, 0.311, 6.902], [7.791, 2.798, 2.366], [3.699, 9.055, 2.962], [7.981, 6.867, 9.232], [7.403, 9.434, 8.867], [2.536, 4.496, 0.111], [9.36, 0.489, 0.288], [5.092, 2.455, 7.241], [1.37, 1.566, 0.481], [2.614, 1.817, 8.679], [8.131, 0.222, 2.694], [8.417, 0.913, 8.25], [5.731, 1.898, 4.603], [2.118, 9.007, 8.581], [0.005, 1.301, 2.694], [6.414, 4.297, 4.273], [3.616, 6.783, 1.47], [4.739, 3.998, 2.457], [1.959, 6.584, 9.546], [5.832, 1.221, 2.051], [4.347, 6.749, 4.169], [3.525, 4.888, 8.544], [2.2, 8.761, 0.396], [10.109, 8.172, 9.774], [6.003, 4.889, 6.916]], "P": [[10.431, 0.859, 6.332], [5.026, 6.825, 0.877], [6.789, 10.617, 2.074], [8.783, 3.833, 1.857], [2.272, 5.111, 9.39], [1.16, 1.377, 3.675], [8.242, 7.698, 5.394], [9.092, 7.095, 10.252]]}}, "structure_relaxed_by_dft": {"cubic_cell_side_angstrom": 10.668, "positions_angstrom": {"Al": [[3.255, 10.007, 4.5], [5.876, 3.431, 5.841], [9.706, 10.664, 1.992], [2.299, 3.875, 5.144], [1.03, 2.414, 7.963], [6.039, 8.353, 8.909], [6.157, 2.845, 3.16], [4.587, 5.79, 7.426], [7.929, 10.163, 7.215], [10.567, 7.984, 3.512], [3.455, 1.903, 7.119], [3.162, 8.559, 7.177], [2.636, 6.995, 4.888], [2.869, 1.574, 10.38], [6.779, 1.799, 7.826], [5.364, 0.467, 5.565], [10.49, 5.128, 3.975], [8.946, 3.679, 6.525], [4.168, 4.179, 0.791], [2.577, 8.157, 2.023], [7.354, 5.845, 7.767], [3.512, 9.27, 9.817], [8.029, 6.72, 2.407], [5.419, 1.177, 0.199], [4.891, 5.075, 3.91], [1.172, 8.122, 9.747], [5.245, 8.298, 3.623], [9.877, 4.275, 9.427], [10.427, 1.876, 0.053], [7.909, 0.279, 9.812]], "O": [[9.751, 6.495, 3.069], [4.279, 2.545, 0.237], [9.691, 4.599, 5.341], [8.473, 7.586, 0.883], [0.727, 0.587, 7.479], [5.09, 8.044, 10.54], [1.04, 4.44, 8.72], [6.554, 1.61, 9.621], [9.324, 3.337, 0.465], [1.614, 7.551, 3.38], [10.18, 2.376, 6.56], [9.691, 8.063, 5.071], [6.235, 9.398, 2.671], [7.529, 8.811, 6.119], [3.367, 6.832, 6.663], [9.292, 10.616, 6.09], [6.029, 6.984, 2.037], [7.961, 5.105, 1.687], [10.032, 3.971, 2.697], [5.227, 5.496, 0.148], [2.466, 8.766, 5.531], [8.702, 4.552, 8.11], [3.992, 0.151, 10.473], [9.89, 5.785, 10.377], [2.322, 0.458, 3.4], [6.791, 10.42, 0.535], [4.513, 9.085, 8.296], [1.599, 2.813, 3.892], [3.585, 0.6, 5.917], [10.449, 9.211, 2.361], [1.562, 5.428, 4.691], [4.016, 4.205, 5.193], [10.393, 2.569, 9.145], [5.021, 9.534, 4.922], [5.833, 6.837, 8.139], [8.148, 6.492, 6.319], [7.438, 7.424, 4.045], [2.101, 2.956, 6.597], [0.606, 0.758, 5.02], [7.46, 2.811, 6.503], [6.414, 0.313, 6.895], [7.784, 2.8, 2.372], [3.705, 9.051, 2.963], [7.98, 6.87, 9.222], [7.406, 9.437, 8.873], [2.544, 4.497, 0.099], [9.353, 0.495, 0.298], [5.092, 2.443, 7.232], [1.372, 1.566, 0.487], [2.619, 1.84, 8.685], [8.119, 0.227, 2.701], [8.425, 0.916, 8.254], [5.724, 1.901, 4.605], [2.125, 8.996, 8.574], [10.666, 1.303, 2.706], [6.418, 4.295, 4.277], [3.623, 6.786, 1.466], [4.75, 4.007, 2.45], [1.928, 6.57, 9.539], [5.825, 1.222, 2.056], [4.36, 6.751, 4.16], [3.514, 4.9, 8.529], [2.211, 8.751, 0.393], [10.109, 8.162, 9.77], [5.998, 4.875, 6.925]], "P": [[10.437, 0.864, 6.352], [5.03, 6.826, 0.87], [6.782, 10.62, 2.074], [8.775, 3.835, 1.867], [2.267, 5.107, 9.38], [1.156, 1.376, 3.683], [8.232, 7.685, 5.399], [9.089, 7.09, 10.243]]}}, "run_times": ["melt and quench on the learned potential PET-MAD-S 1.6 (with VASP's single points, to correct its pressure), 6 runs (103 atoms): 6,043 to 7,873 s each on 4 vCPUs (AMD EPYC).", "r²SCAN+rVV10 relaxation in VASP, 6 runs (103 atoms): 193 to 383 s each on 16 vCPUs (AMD EPYC, Intel Xeon).", "r²SCAN response to a field in VASP, 4 runs (103 atoms): 509 to 1,897 s each on 16 vCPUs (AMD EPYC).", "r²SCAN response to a field in VASP (again, by damped steps, as the Born charges had missed their sum rule) (103 atoms): 1,474 s on 16 vCPUs (AMD EPYC).", "r²SCAN+rVV10 force constants in VASP, 4 runs (103 atoms): 351 to 609 s each on 16 vCPUs (AMD EPYC, Intel Xeon).", "r²SCAN+rVV10 elastic constants in VASP, 6 runs (103 atoms): 583 to 1,097 s each on 16 vCPUs (AMD EPYC, Intel Xeon).", "HSE06 levels in VASP, 4 runs (103 atoms): 101 to 181 s each on 16 vCPUs (AMD EPYC).", "r²SCAN optical spectrum in VASP, 4 runs (103 atoms): 392 to 612 s each on 16 vCPUs (AMD EPYC)."]}